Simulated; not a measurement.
{"formula": "CoPS", "space_group": "Pca2_1", "property": "infrared spectrum", "method": {"name": "r²SCAN, from the harmonic vibrations at Γ and the Born charges", "program": "dft", "known_error": "In our tests of r²SCAN on 200 measured infrared and Raman lines of 41 crystals, half of the frequencies were within 1.6% and nine in ten within 7%, soft ones worst, but no intensity was compared with a measurement."}, "notes": ["By symmetry, the optical modes are 9A2, seen in Raman spectra alone; and 8A1 + 8B1 + 8B2, seen in both Raman and infrared spectra.", "Only a few kinds of bond are examined in naming a mode's motion, so it may also stretch others.", "The lines are at their harmonic, transverse frequencies. Stability away from Γ wasn't calculated. Intensities are areas, averaged over directions and for a mole of the formula as it's written. A relative one has the largest as 100, and is null where symmetry forbids the line. Brackets give the direction of the field that is absorbed. Only the main shares of the kinetic energy are given.", "The remaining notes are on the crystal's structure and ground state.", "The gap in r²SCAN is typically 20 to 30% too narrow, by our tests."], "caution": "Some of these results are doubtful; see the notes after them.", "structure": {"cell": {"a": 5.401, "b": 5.422, "c": 5.39}, "sites": [["Co", "4a", 0.0044, 0.2464, 0], ["P", "4a", 0.1152, 0.1307, 0.3835], ["S", "4a", 0.1143, 0.6373, 0.1119]], "relaxed_in": "r²SCAN", "starting_structure": "a calculated one from the Open Quantum Materials Database"}, "values": {"infrared_active_lines": 24, "strongest_line_cm-1": 399, "its_intensity_km_per_mol": 324, "total_intensity_km_per_mol": 1279, "highest_polar_longitudinal_frequency_cm-1": 497, "lines": [{"frequency_cm-1": 207, "symmetry": "A2", "relative_intensity": null, "raman_active": true, "kinetic_energy": "Co 58%, P 22%, S 19%"}, {"frequency_cm-1": 208, "symmetry": "B2 (∥ b)", "relative_intensity": 0, "raman_active": true, "kinetic_energy": "Co 58%, P 22%, S 20%"}, {"frequency_cm-1": 208, "symmetry": "A1 (∥ c)", "relative_intensity": 1, "raman_active": true, "kinetic_energy": "Co 58%, S 22%, P 20%"}, {"frequency_cm-1": 209, "symmetry": "B1 (∥ a)", "relative_intensity": 1, "raman_active": true, "kinetic_energy": "Co 58%, S 23%, P 19%"}, {"frequency_cm-1": 230, "symmetry": "A2", "relative_intensity": null, "raman_active": true, "kinetic_energy": "Co 65%, P 18%, S 17%"}, {"frequency_cm-1": 231, "symmetry": "A2", "relative_intensity": null, "raman_active": true, "kinetic_energy": "Co 66%, P 18%, S 16%"}, {"frequency_cm-1": 288, "symmetry": "B2 (∥ b)", "relative_intensity": 3, "raman_active": true, "kinetic_energy": "Co 91%"}, {"frequency_cm-1": 288, "symmetry": "B1 (∥ a)", "relative_intensity": 3, "raman_active": true, "kinetic_energy": "Co 91%"}, {"frequency_cm-1": 291, "symmetry": "A1 (∥ c)", "relative_intensity": 3, "raman_active": true, "kinetic_energy": "Co 91%"}, {"frequency_cm-1": 323, "symmetry": "A2", "relative_intensity": null, "raman_active": true, "kinetic_energy": "Co 41%, P 31%, S 28%"}, {"frequency_cm-1": 331, "symmetry": "A1 (∥ c)", "relative_intensity": 10, "raman_active": true, "kinetic_energy": "S 71%, P 27%"}, {"frequency_cm-1": 334, "symmetry": "A1 (∥ c)", "relative_intensity": 2, "raman_active": true, "kinetic_energy": "S 66%, P 31%"}, {"frequency_cm-1": 338, "symmetry": "A1 (∥ c)", "relative_intensity": 12, "raman_active": true, "kinetic_energy": "Co 37%, P 36%, S 27%"}, {"frequency_cm-1": 338, "symmetry": "B2 (∥ b)", "relative_intensity": 13, "raman_active": true, "kinetic_energy": "P 37%, Co 37%, S 26%"}, {"frequency_cm-1": 339, "symmetry": "B1 (∥ a)", "relative_intensity": 13, "raman_active": true, "kinetic_energy": "Co 38%, P 31%, S 31%"}, {"frequency_cm-1": 348, "symmetry": "A2", "relative_intensity": null, "raman_active": true, "kinetic_energy": "S 77%, P 15%"}, {"frequency_cm-1": 350, "symmetry": "B1 (∥ a)", "relative_intensity": 2, "raman_active": true, "kinetic_energy": "S 63%, P 32%"}, {"frequency_cm-1": 352, "symmetry": "B2 (∥ b)", "relative_intensity": 2, "raman_active": true, "kinetic_energy": "S 68%, P 31%"}, {"frequency_cm-1": 365, "symmetry": "A2", "relative_intensity": null, "raman_active": true, "kinetic_energy": "S 70%, Co 19%"}, {"frequency_cm-1": 365, "symmetry": "B2 (∥ b)", "relative_intensity": 5, "raman_active": true, "kinetic_energy": "P 51%, S 26%, Co 23%", "motion": "stretches Co–P"}, {"frequency_cm-1": 365, "symmetry": "B1 (∥ a)", "relative_intensity": 4, "raman_active": true, "kinetic_energy": "S 75%, P 17%"}, {"frequency_cm-1": 371, "symmetry": "B2 (∥ b)", "relative_intensity": 3, "raman_active": true, "kinetic_energy": "S 72%, P 17%"}, {"frequency_cm-1": 372, "symmetry": "A1 (∥ c)", "relative_intensity": 2, "raman_active": true, "kinetic_energy": "P 69%, Co 17%", "motion": "stretches Co–P"}, {"frequency_cm-1": 379, "symmetry": "A2", "relative_intensity": null, "raman_active": true, "kinetic_energy": "P 61%, Co 30%", "motion": "stretches Co–P"}, {"frequency_cm-1": 395, "symmetry": "B1 (∥ a)", "relative_intensity": 19, "raman_active": true, "kinetic_energy": "P 60%, Co 21%, S 19%", "motion": "stretches Co–P"}, {"frequency_cm-1": 399, "symmetry": "A1 (∥ c)", "relative_intensity": 100, "raman_active": true, "kinetic_energy": "Co 45%, P 42%", "motion": "stretches Co–P"}, {"frequency_cm-1": 404, "symmetry": "B1 (∥ a)", "relative_intensity": 83, "raman_active": true, "kinetic_energy": "P 64%, Co 32%", "motion": "stretches Co–P"}, {"frequency_cm-1": 405, "symmetry": "A2", "relative_intensity": null, "raman_active": true, "kinetic_energy": "P 77%", "motion": "stretches Co–P"}, {"frequency_cm-1": 423, "symmetry": "B2 (∥ b)", "relative_intensity": 67, "raman_active": true, "kinetic_energy": "P 61%, Co 30%", "motion": "stretches Co–P"}, {"frequency_cm-1": 444, "symmetry": "A1 (∥ c)", "relative_intensity": 9, "raman_active": true, "kinetic_energy": "S 53%, P 46%", "motion": "stretches P–S"}, {"frequency_cm-1": 484, "symmetry": "A2", "relative_intensity": null, "raman_active": true, "kinetic_energy": "S 55%, P 45%", "motion": "stretches P–S"}, {"frequency_cm-1": 484, "symmetry": "B1 (∥ a)", "relative_intensity": 6, "raman_active": true, "kinetic_energy": "S 53%, P 47%", "motion": "stretches P–S"}, {"frequency_cm-1": 486, "symmetry": "B2 (∥ b)", "relative_intensity": 30, "raman_active": true, "kinetic_energy": "P 52%, S 47%", "motion": "stretches P–S"}]}, "ground_state": {"method": "r²SCAN", "program": "dft", "energy_above_hull_meV_per_atom": 0, "magnetic_order": "none"}, "notes_on_the_results": {"notes": ["The second strongest line, at 404 cm⁻¹, is 83% as strong as the strongest, so a small error could make them change places.", "The Born charges, as means over directions and each element's atoms, are −3.16 for Co, 2.80 for P and 0.36 for S."]}, "run_times": {"this_property": ["r²SCAN DFPT Γ-point phonons, permittivity and Born charges with their ground state (12 atoms, 96 k-points, further k-points of its own for the field's response): 28 s on 16 vCPUs (AMD EPYC)."]}}